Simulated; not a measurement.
{"series": "CH3C(CH3)NCCH2* → CH3C(CH2)NCCH2* + H*, on the clean faces of conductors", "what_changes": "the face", "about": "These values are gathered from the members' own records, and the series may have further members that aren't given here. A pair of members is compared in the methods that have both. The methods disagree on it if two put it in opposite orders, each by more than any stated margin, and it's otherwise too close to tell if one is within that margin. Signs are counted likewise. A percentage is null where the mean size is within the margin. Agreement between methods doesn't show that they're right.", "quantities": [{"quantity": "the reaction's energy, in eV", "methods_and_checks": ["Plane-wave PAW DFT. rev-vdW-DF2 made the structures and vibrations, from starts that learned potentials proposed, and r²SCAN+rVV10, optB88-vdW and RPBE are single points on those structures. optB88-vdW is close kin to rev-vdW-DF2, so their agreement shows little, and RPBE has no dispersion, so it binds large fragments too weakly. A star marks what is adsorbed. Each fragment is alone in its cell on a clean face, where a film that grows is crowded and rough. Energies are electronic, with no zero-point energy unless they say so. Against 9 binding energies of H, O and small molecules on Ru, Rh and Ir, derived from measurements, the mean absolute error was 0.33 eV (29% of the mean size) in rev-vdW-DF2, 0.49 (43%) in r²SCAN+rVV10, 0.33 (29%) in optB88-vdW and 0.29 (25%) in RPBE. In rev-vdW-DF2, all of them were too strong. RPBE's error is mostly that of NH₃ and two alkanes, which it binds too weakly or not at all. In rev-vdW-DF2, 7 differences between them of over 0.2 eV (0.61 on average) were 25% off, and 100% had the right sign. So rev-vdW-DF2 missed our pass mark (0.2 eV and 25%, with differences under 50% off and 85% right in sign). Trends between faces are barely tested. No measured case had a halogen, a precursor or a large ligand, or was on Mo or a compound."], "members": [{"member": "CoSi₂(111)", "rev-vdW-DF2": 0.15, "r²SCAN+rVV10": 0.03, "optB88-vdW": 0.14, "RPBE": 0.06}, {"member": "NiSi₂(111)", "rev-vdW-DF2": 0.08, "r²SCAN+rVV10": -0.05, "optB88-vdW": 0.03, "RPBE": 0.09}], "agreement": {"margin": 0.05, "all methods but RPBE": {"on_each_member's_sign": {"agree": 0, "disagree": 0, "too_close_to_tell": 2}, "on_each_pair's_order": {"agree": 1, "disagree": 0}}, "all methods": {"on_each_member's_sign": {"agree": 0, "disagree": 0, "too_close_to_tell": 2}, "on_each_pair's_order": {"agree": 0, "disagree": 0, "too_close_to_tell": 1}}, "r²SCAN+rVV10 against rev-vdW-DF2": {"on_each_member's_sign": {"agree": 0, "disagree": 0, "too_close_to_tell": 2}, "on_each_pair's_order": {"agree": 1, "disagree": 0}, "mean_difference": -0.125, "mean_absolute_difference_as_percent_of_the_mean_size": 108.7, "mean_absolute_difference_in_changes_between_members_as_percent_of_their_mean_size": 14.3}, "optB88-vdW against rev-vdW-DF2": {"on_each_member's_sign": {"agree": 1, "disagree": 0, "too_close_to_tell": 1}, "on_each_pair's_order": {"agree": 1, "disagree": 0}, "mean_difference": -0.03, "mean_absolute_difference_as_percent_of_the_mean_size": 26.1, "mean_absolute_difference_in_changes_between_members_as_percent_of_their_mean_size": 57.1}, "RPBE against rev-vdW-DF2": {"on_each_member's_sign": {"agree": 2, "disagree": 0}, "on_each_pair's_order": {"agree": 0, "disagree": 0, "too_close_to_tell": 1}, "mean_difference": -0.04, "mean_absolute_difference_as_percent_of_the_mean_size": 43.5, "mean_absolute_difference_in_changes_between_members_as_percent_of_their_mean_size": 142.9}}}, {"quantity": "the barrier, as the rise from the reactants to the highest of them, the top and the products, in eV", "methods_and_checks": ["Plane-wave PAW DFT. rev-vdW-DF2 made the structures and vibrations, from starts that learned potentials proposed, and r²SCAN+rVV10, optB88-vdW and RPBE are single points on those structures. optB88-vdW is close kin to rev-vdW-DF2, so their agreement shows little, and RPBE has no dispersion, so it binds large fragments too weakly. A star marks what is adsorbed. Each fragment is alone in its cell on a clean face, where a film that grows is crowded and rough. Energies are electronic, with no zero-point energy unless they say so. Against 15 barriers of small molecules on Ru, Rh, Ir and NiAl, derived from measurements (three are those of functionals that match molecular beams, one of them RPBE), the mean absolute error was 0.41 eV (46% of the mean size) in rev-vdW-DF2, 0.50 (55%) in r²SCAN+rVV10, 0.35 (39%) in optB88-vdW and 0.16 (18%) in RPBE. On average rev-vdW-DF2 put the 7 from the gas 0.56 eV (77%) too low, the 5 splittings on the surface 0.29 eV (31%) too low and the 3 recombinations 0.28 eV (22%) too high. In rev-vdW-DF2, 29 differences between them of over 0.2 eV (0.87 on average) were 58% off, and 86% had the right sign. So rev-vdW-DF2 missed our pass mark (0.2 eV and 25%, with differences under 50% off and 85% right in sign). RPBE met it. Trends between faces are barely tested. No measured case had a halogen, a precursor or a large ligand, or was on Mo or a silicide."], "members": [{"member": "CoSi₂(111)", "rev-vdW-DF2": 0.8, "r²SCAN+rVV10": 0.79, "optB88-vdW": 0.84, "RPBE": 0.88}, {"member": "NiSi₂(111)", "rev-vdW-DF2": 0.78, "r²SCAN+rVV10": 0.83, "optB88-vdW": 0.78, "RPBE": 0.9}], "agreement": {"margin": 0.05, "all methods but RPBE": {"on_each_member's_sign": {"agree": 2, "disagree": 0}, "on_each_pair's_order": {"agree": 0, "disagree": 0, "too_close_to_tell": 1}}, "all methods": {"on_each_member's_sign": {"agree": 2, "disagree": 0}, "on_each_pair's_order": {"agree": 0, "disagree": 0, "too_close_to_tell": 1}}, "r²SCAN+rVV10 against rev-vdW-DF2": {"on_each_member's_sign": {"agree": 2, "disagree": 0}, "on_each_pair's_order": {"agree": 0, "disagree": 0, "too_close_to_tell": 1}, "mean_difference": 0.02, "mean_absolute_difference_as_percent_of_the_mean_size": 3.8, "mean_absolute_difference_in_changes_between_members_as_percent_of_their_mean_size": null}, "optB88-vdW against rev-vdW-DF2": {"on_each_member's_sign": {"agree": 2, "disagree": 0}, "on_each_pair's_order": {"agree": 0, "disagree": 0, "too_close_to_tell": 1}, "mean_difference": 0.02, "mean_absolute_difference_as_percent_of_the_mean_size": 2.5, "mean_absolute_difference_in_changes_between_members_as_percent_of_their_mean_size": null}, "RPBE against rev-vdW-DF2": {"on_each_member's_sign": {"agree": 2, "disagree": 0}, "on_each_pair's_order": {"agree": 0, "disagree": 0, "too_close_to_tell": 1}, "mean_difference": 0.1, "mean_absolute_difference_as_percent_of_the_mean_size": 12.7, "mean_absolute_difference_in_changes_between_members_as_percent_of_their_mean_size": null}}}]}